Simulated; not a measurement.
{"formula": "Cr9(PO4)8", "space_group": "P-1", "property": "orbital make-up of the electronic states", "method": {"name": "r²SCAN+U (U = 1 eV on Cr), with Löwdin's projections of the states", "program": "our DFT code", "known_error": "In our tests on eleven compounds of Cr to Ni, VASP's U, which acts on other orbitals than our DFT code's, gave the d states 1 to 9 points more of the valence edge, in one made the lowest empty state another band's, and moved the d states' centre up by up to 0.4 eV and the anion's p down by up to 0.6 in the five where those were compared, while another choice of orbitals often changes a share by 10 to 60% of itself."}, "notes": ["Our DFT code projects the states on free atoms' orbitals, made orthogonal by Löwdin's method, and our own script averages over energy, so counts and shares are approximate.", "A shell's centre is the mean energy of the middle 80% of its filled states, over all its element's atoms, and its marks are the means around their 10% and 90% points. Its count includes its share of the bonds, so a formally empty shell has one too.", "What a shell has below the lowest energy that is counted, as in the 2s bands of N, O and F, is left out, so its count can be short.", "Energies are from the Fermi level, and states are counted down to −12 eV. A shell may have gaps between its marks, so its centre is a mean and needn't be a level. Weight in a distant band can pull a mark far out, and the centre too.", "The U lowers the filled states of the shell that it acts on and raises the empty ones, so these figures depend on its size.", "Densities of states are of both spins, and are converged to about 5%, except beside narrow peaks and in dips. Those at the Fermi level are averaged over about 0.1 eV, so beside a steep edge they take in its tail.", "The rest of the states lies in shells that aren't named, such as most elements' outer s, or in no orbital, as between the atoms. Most metals' empty p shells aren't projected on, so their neighbours' counts and shares take in part of that weight.", "The remaining notes are on the crystal's structure and ground state.", "r²SCAN+U can choose the wrong magnetic order, or give one to a crystal that really has none."], "caution": "The crystal's structure or ground state is in some doubt; see the notes after the results.", "values": {"filled_shells": {"Cr 3d": {"electrons_per_atom": 4.1, "centre_eV": -3.32, "lower_mark_eV": -7.2, "upper_mark_eV": -0.9}, "P 3p": {"electrons_per_atom": 1.0, "centre_eV": -7.51, "lower_mark_eV": -8.7, "upper_mark_eV": -4.3}, "O 2p": {"electrons_per_atom": 5.0, "centre_eV": -5.39, "lower_mark_eV": -8.8, "upper_mark_eV": -2.8}}, "states_at_the_fermi_level_per_eV_per_atom": 0.25, "mean_states_per_eV_per_atom_in_ranges_from_the_fermi_level": {"−1.5 to 0 eV": 0.16, "−0.3 to 0 eV": 0.14, "0 to 0.3 eV": 0.068, "0 to 1.5 eV": 0.087}, "shares_at_the_fermi_level_percent": {"Cr 3d": 77, "O 2p": 14, "P 3p": 1, "the rest": 8}, "states_at_the_fermi_level_per_eV_per_atom_of_its_element": {"Cr 3d": 1.04, "P 3p": 0.008, "O 2p": 0.055}}, "structure": {"cell": {"a": 8.519, "b": 8.714, "c": 9.091, "alpha": 103.54, "beta": 109.68, "gamma": 99.67}, "sites": [["Cr", "1a", 0, 0, 0], ["Cr", "1e", 0.5, 0.5, 0], ["Cr", "1f", 0.5, 0, 0.5], ["Cr", "2i", 0.1226, 0.2887, 0.5652], ["Cr", "2i", 0.2989, 0.6688, 0.532], ["Cr", "2i", 0.304, 0.8002, 0.0562], ["P", "2i", 0.0328, 0.6212, 0.7016], ["P", "2i", 0.1275, 0.9336, 0.338], ["P", "2i", 0.3866, 0.1658, 0.0987], ["P", "2i", 0.4735, 0.6637, 0.2752], ["O", "2i", 0.0522, 0.1486, 0.6795], ["O", "2i", 0.0776, 0.729, 0.8737], ["O", "2i", 0.0937, 0.4699, 0.7116], ["O", "2i", 0.1115, 0.7207, 0.6073], ["O", "2i", 0.1466, 0.9015, 0.1688], ["O", "2i", 0.1617, 0.4278, 0.4173], ["O", "2i", 0.1772, 0.1184, 0.4209], ["O", "2i", 0.2139, 0.2016, 0.074], ["O", "2i", 0.2641, 0.8614, 0.4419], ["O", "2i", 0.3297, 0.5721, 0.0985], ["O", "2i", 0.347, 0.9861, 0.9939], ["O", "2i", 0.3666, 0.3822, 0.7487], ["O", "2i", 0.449, 0.6187, 0.4155], ["O", "2i", 0.4842, 0.8461, 0.2855], ["O", "2i", 0.5017, 0.2775, 0.0342], ["O", "2i", 0.5001, 0.8124, 0.7228]], "relaxed_in": "r²SCAN+U (U = 1 eV on Cr)", "starting_structure": "a calculated one from the Materials Project"}, "ground_state": {"method": "r²SCAN+U", "program": "our DFT code", "energy_above_hull_meV_per_atom": 115, "magnetic_order": "ferrimagnetic", "kind_of_order_is_decided_in_this_method": false}, "notes_on_the_results": {"notes": ["Within 1.5 eV of the Fermi level the density of states, per eV and atom and averaged over about 0.1 eV, is highest (0.46) at −1.30 eV. It stays above half of that from −1.43 to −1.18 eV. Unaveraged, it is under 0.002, as in a gap or a very light band, from about −0.63 to −0.18 eV.", "The remaining notes are on the crystal's structure and ground state.", "The magnetic order is undecided, since the lowest states are too close to rank with confidence.", "The electrons with a U may settle in several states, and this is the lowest that a search found in this cell.", "The ground state's Fermi level lies about 0.1 eV above a gap of about 0.5 eV, with 2 electrons between them for every 49 atoms, and less than 0.1 eV below a gap of about 0.4 eV, with 1 hole between them for every 49 atoms.", "The crystal comes out as a metal with its U, which suits insulators: a U favours moments, and an order of charges or orbitals that would open a gap can be missed."]}, "run_times": {"this_property": ["Our DFT code, r²SCAN+U single point with density of states (49 atoms, 5×5×5 k-mesh, 576-point k-mesh for the density of states, spin-polarised): 33 min on 16 vCPUs (Intel Xeon)."]}}